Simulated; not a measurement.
{"formula": "NbCrFe", "space_group": "Amm2", "property": "plasma frequency and Fermi velocity", "method": {"name": "r²SCAN", "program": "The DFT code and BoltzTraP2 26.3.1", "known_error": "In our tests on 28 metals, its plasma frequencies missed the measured ones by 13% in the median and were mostly too high, most of all in the magnets Fe and FeSn, at 1.7 and 2.6 times the measured."}, "notes": ["BoltzTraP2 interpolated the bands from 571 irreducible k-points. The sums over the Fermi surface are at 300 K, without spin–orbit coupling. The plasma frequency is Drude's, unscreened. All electrons are taken to have one mean free path λ, which isn't calculated. Correlations that make electrons heavier are left out.", "These are the figures of the magnetic order that is given, and can change much with that order.", "The remaining notes are on the crystal's structure and ground state.", "r²SCAN puts the magnetic metals Cr, Fe and Co too low in energy beside many of their compounds, so one that has been made can seem unstable, most of all where that element is among its competing phases.", "r²SCAN can give a metal moments that are too large, or that the real one lacks, and can choose the wrong order."], "values": {"plasma_frequency_eV": 2.2, "rms_fermi_velocity_1e5_m_per_s": 1.8, "resistivity_times_mean_free_path_1e-16_ohm_m2": 20.1, "lowest_plasma_frequency_eV": 1.92, "highest_plasma_frequency_eV": 2.39, "resistivity_times_mean_free_path_along_best_axis_1e-16_ohm_m2": 17.9, "resistivity_times_mean_free_path_along_worst_axis_1e-16_ohm_m2": 23.9, "spin_polarisation_of_current_percent": -1}, "structure": {"cell": {"a": 7.969, "b": 4.824, "c": 8.558}, "sites": [["Nb", "4c", 0.1879, 0, 0], ["Nb", "4c", 0.3078, 0, 0.3323], ["Cr", "4c", 0.2517, 0, 0.6664], ["Cr", "4d", 0, 0.2485, 0.2474], ["Fe", "2a", 0, 0, 0.4949], ["Fe", "2b", 0.5, 0, 0.8357], ["Fe", "4e", 0.5, 0.2468, 0.0815]], "relaxed_in": "r²SCAN", "starting_structure": "a calculated one from the Materials Project"}, "ground_state": {"method": "r²SCAN", "program": "dft", "energy_above_hull_meV_per_atom": 101, "magnetic_order": "ferrimagnetic"}, "notes_on_the_results": {"notes": ["The plasma frequency is 2.39 eV along b, 2.25 along c and 1.92 along a, with a root mean square of 2.20.", "The resistivity times λ is 17.9 × 10⁻¹⁶ Ω m² along b, 19.4 along c and 23.9 along a, with a harmonic mean of 20.1.", "The mean plasma frequency is 1.54 eV for the majority spin and 1.56 eV for the minority spin, which add in squares. In these sums the two spins have 0.34 and 0.44 states per eV and atom, with root-mean-square velocities of 1.90 and 1.71 × 10⁵ m/s. With one relaxation time, the current's spin polarisation is 1%, in favour of the minority spin."]}, "run_times": {"this_property": ["r²SCAN single point with band energies, 6 runs (12 atoms, 600 k-points, spin-polarised): from 54 s (bands at 93 k-points) to 93 s (bands at 286 k-points) on 16 vCPUs (AMD EPYC), summing to 7.4 min.", "BoltzTraP2, band interpolation and Boltzmann transport, 3 runs (12 atoms, 16 bands): from 5 s (93 irreducible k-points) to 9 s (571 irreducible k-points) on 4 vCPUs (AMD EPYC), summing to 20 s.", "Together these used 2.0 vCPU-hours."]}}